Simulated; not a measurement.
{"formula": "PtGaSi", "space_group": "P4/nmm", "property": "electric field gradients and quadrupole couplings", "method": {"name": "r²SCAN", "program": "dft", "known_error": "These runs use's own PAW data, which differ from the ground state's."}, "notes": ["The gradients are for atoms at rest. Vzz is the tensor's principal value of largest size. A coupling is the size of eQVzz/h, for the isotope's tabulated quadrupole moment Q (Stone, IAEA, INDC(NDS)-0833, 2021).", "Spin–orbit coupling is left out, which can move the gradients at and beside Pt. In our tests it moved some heavy elements' by next to nothing, and Bi's in Bi₂Se₃ by over half.", "We haven't compared a gradient at Pt with measurement, so the known error doesn't cover it."], "caution": "Some of these results are doubtful; see the notes after them.", "values": {"sites": {"Pt": {"Vzz_1e21_V_per_m2": -2.1, "asymmetry": 0.0, "Vzz_axis": "along c"}, "Ga": {"Vzz_1e21_V_per_m2": -0.57, "asymmetry": 0.0, "isotope": "69Ga", "quadrupole_coupling_size_MHz": 2.35, "highest_NQR_line_MHz": 1.17}, "Si": {"Vzz_1e21_V_per_m2": -0.27, "asymmetry": 0.0}}}, "structure": {"origin_choice": 2, "cell": {"a": 4.106, "c": 5.917}, "sites": [["Pt", "2c", 0.25, 0.25, 0.2768], ["Ga", "2a", 0.75, 0.25, 0], ["Si", "2b", 0.75, 0.25, 0.5]], "relaxed_in": "r²SCAN", "starting_structure": "a calculated one from the Alexandria database"}, "ground_state": {"method": "r²SCAN", "program": "dft", "energy_above_hull_meV_per_atom": 0, "magnetic_order": "none"}, "notes_on_the_results": {"notes": ["At Pt, a coarser mesh of k-points changes the gradient by 19%.", "By Löwdin's projections in the DFT code, Pt's d orbitals hold 8.92 electrons, and dxy + dx²−y² − (dxz + dyz)/2 − dz² is −0.02, with z along the axis of Vzz. These counts move charge from anions to cations, so they compare only between sites with like neighbours, and to about 0.03 electron. A positive imbalance makes Vzz more positive, but uneven p orbitals, which aren't counted, often outweigh it.", "The gradient at Pt is what is left of large parts that cancel.", "At Ga and Si, a coarser mesh of k-points may change the gradient by up to a quarter, or by 0.04 × 10²¹ V/m² where it is small.", "The remaining notes are on the crystal's structure and ground state.", "The crystal's relaxation began in space group C2/m with 6 atoms in the primitive cell, and ended within 0.03 Å of the higher symmetry of space group P4/nmm."]}, "run_times": {"this_property": ["r²SCAN single point with electric field gradients (6 atoms, 4,032 k-points): 2.1 min on 4 vCPUs (Intel Xeon).", "r²SCAN single point with electric field gradients on a coarser k-mesh as a check (6 atoms, 1,792 k-points): 41 s on 4 vCPUs (Intel Xeon).", "r²SCAN single point (6 atoms, 864 k-points): 24 s on 4 vCPUs (AMD EPYC).", "Together these used 13 vCPU-minutes."]}}